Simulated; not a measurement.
{"material": "amorphous Si₆₅Sr₃₅ oxynitride with 36% N", "family": "silicate glasses and oxynitrides", "design": {"base": "Si", "second": "Sr", "second_percent": 35, "third": null, "third_percent": 0, "fourth": null, "fourth_percent": 0, "nitrogen": 36}, "nominal_atomic_percent": {"N": 20.99, "O": 37.31, "Si": 27.1, "Sr": 14.59}, "method": "The learned potential PET-MAD-S 1.6 cooled 6 melts of about 98 atoms (starting temperature 3900 to 4300 K) at 86 to 95 K/ps, with its pressure corrected to DFT's, to 45% of their starting temperature, and then to 300 K in a few ps. r²SCAN+rVV10 then relaxed each glass's atoms and volume at 0 K. Springs kept the hot anions from pairing. So fast a quench leaves more disorder than a real glass has, and the composition may really crystallise or unmix. VASP then calculated the cells in r²SCAN+rVV10 at one k-point, without spin. A cell counts as relaxed if no force is over 0.15 eV/Å. A learned potential proposes how the ions follow a strain or a field, and directions in which it slides are pinned. That can leave one cell's modulus a fifth too high. The moduli are Voigt's averages, an upper bound. Neighbours are counted within 1.32 times the cation's usual distance to its three nearest anions, and their means are over the cations. The mean bond length averages each kind of bond's median. The formation energy is from the elements' crystals and molecules, whose runs had their own cutoff and k-meshes, with no correction. The electrons' responses are plain r²SCAN's. The spectrum is of independent electrons on a finer mesh, with the empty bands raised by HSE06's shift. Tauc's line is fitted where α is 30,000 to 200,000 per cm, and no gap is given where it ends well below the cells' lowest transitions. The index is at 633 nm, from ε∞ in a finite field, with that spectrum's dispersion.", "check_against_measurements": {"summary": "Against measurements on dense films and bulk glasses of oxides and oxynitrides, this method's mean error, and its root-mean-square error in a change, were: density 1% low and 5% (45 cases); Young's modulus 18% low and 21% (29 cases); index 1% high and 3% (34 cases); dielectric constant κ 3% low and 37% (76 cases); Tauc gap 13% low and 23% (31 cases, and 1 with no value). Over amorphous materials of all sorts, they were 1% high and 2% for 50 bond lengths, and 1% high and 13% for 53 coordination numbers. No formation energy or thermal conductivity was compared.", "properties": {"density": {"bar": "met", "least_change_taken_as_resolved": "12%"}, "Young's modulus": {"bar": "missed, with an error in a change of 21% (23% among films), against a bar of 11% and 64% for predicting no change", "least_change_taken_as_resolved": "26%"}, "refractive index": {"bar": "missed, with an error in a change of 4.1% among films, against a bar of 3.5% and 19% for predicting no change", "least_change_taken_as_resolved": "7%"}, "dielectric constant κ": {"bar": "missed, with an error in a change of 37% (45% among films), against a bar of 15% and 90% for predicting no change", "least_change_taken_as_resolved": "45%"}, "Tauc gap": {"bar": "missed, with an error in a change of 23%, against a bar of 9% and 39% for predicting no change", "least_change_taken_as_resolved": "26%"}, "mean bond length": {"bar": "missed, with an error in a change of 2.7% among films, against a bar of 2% and 22% for predicting no change", "least_change_taken_as_resolved": "4%"}, "mean coordination number": {"bar": "missed, with an error in a change of 13% (15% among films), against a bar of 10% and 69% for predicting no change", "least_change_taken_as_resolved": "17%"}}}, "density_g_per_cm3": {"mean": 3.469, "standard_error": 0.018, "cells": 6}, "youngs_modulus_gpa": {"mean": 90.786, "standard_error": 3.037, "cells": 6}, "refractive_index": {"mean": 1.761, "standard_error": 0.005, "cells": 4}, "static_dielectric_constant": {"mean": 9.483, "standard_error": 0.17, "cells": 4}, "tauc_gap_ev": {"mean": 5.048, "standard_error": 0.166, "cells": 4}, "mean_coordination": {"mean": 5.0, "standard_error": 0.041, "cells": 6}, "mean_bond_length_angstrom": {"mean": 2.142, "standard_error": 0.005, "cells": 6}, "formation_energy_ev_per_atom": {"mean": -2.419, "standard_error": 0.01, "cells": 6}, "reuss_lower_bound_on_youngs_modulus_gpa": 81.651, "neighbours": {"N": {"Si": {"number": 2.339, "median_distance_angstrom": 1.709}, "Sr": {"number": 1.444, "median_distance_angstrom": 2.713}}, "O": {"Si": {"number": 1.591, "median_distance_angstrom": 1.658}, "Sr": {"number": 1.868, "median_distance_angstrom": 2.612}}, "Si": {"N": {"number": 1.812, "median_distance_angstrom": 1.709}, "O": {"number": 2.188, "median_distance_angstrom": 1.658}}, "Sr": {"N": {"number": 2.081, "median_distance_angstrom": 2.713}, "O": {"number": 4.779, "median_distance_angstrom": 2.612}}}, "spectrum": {"note": "Near and below the gap it includes the defect states that so fast a quench leaves.", "photon_energy_ev": [4.0, 4.5, 5.0, 5.5, 6.0, 6.5, 7.0, 7.5, 8.0], "epsilon_2": [0.002, 0.013, 0.048, 0.126, 0.326, 0.604, 1.074, 1.571, 1.993]}, "notes_on_the_results": {"remarks": ["HSE06's highest filled and lowest empty levels at Γ, which may be a defect's, lie 3.92, 4.29, 4.24, 4.79 eV apart in the cells. It puts the six levels on each side of the gap 0.95 eV further apart, on average, than r²SCAN does.", "Tauc's line is fitted to the cells' mean r²SCAN spectrum of independent electrons, raised by that much, where α is 30,000 to 200,000 cm⁻¹. α first reaches 10,000 cm⁻¹ at 5.25 eV and 100,000 cm⁻¹ at 6.55 eV.", "The cells' own indices are 1.749, 1.768, 1.769, 1.756, and those cells' mean density is 3.480 g/cm³."]}, "run_times": ["melt and quench on the learned potential PET-MAD-S 1.6 (with VASP's single points, to correct its pressure), 6 runs (96 to 103 atoms): 5,658 to 7,121 s each on 4 vCPUs (AMD EPYC).", "r²SCAN+rVV10 relaxation in VASP, 6 runs (96 to 103 atoms): 262 to 3,908 s each on 16 vCPUs (AMD EPYC, Intel Xeon).", "r²SCAN response to a field in VASP, 4 runs (96 to 103 atoms): 824 to 1,722 s each on 16 vCPUs (AMD EPYC, Intel Xeon).", "r²SCAN+rVV10 force constants in VASP, 4 runs (96 to 103 atoms): 535 to 687 s each on 16 vCPUs (AMD EPYC).", "r²SCAN+rVV10 elastic constants in VASP, 6 runs (96 to 103 atoms): 642 to 1,320 s each on 16 vCPUs (AMD EPYC, Intel Xeon).", "HSE06 levels in VASP, 4 runs (96 to 103 atoms): 128 to 265 s each on 16 vCPUs (AMD EPYC, Intel Xeon).", "r²SCAN optical spectrum in VASP, 4 runs (96 to 103 atoms): 468 to 944 s each on 16 vCPUs (AMD EPYC)."]}